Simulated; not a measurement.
{"formula": "La2Pd4As3P", "space_group": "P-4m2", "property": "electric field gradients and quadrupole couplings", "method": {"name": "r²SCAN", "program": "dft", "known_error": "In our tests on 74 crystals, 83 quadrupole couplings of various elements lay typically 10% from the measured ones, and within 25% four times in five, though small ones can be far off."}, "notes": ["The gradients are for atoms at rest. Vzz is the tensor's principal value of largest size. A coupling is the size of eQVzz/h, for the isotope's tabulated quadrupole moment Q (Stone, IAEA, INDC(NDS)-0833, 2021). A site's number counts its element's sites in the structure's order."], "caution": "Some of these results are doubtful; see the notes after them.", "values": {"sites": {"La": {"Vzz_1e21_V_per_m2": -2.6, "asymmetry": 0.04, "isotope": "139La", "quadrupole_coupling_size_MHz": 12.9, "highest_NQR_line_MHz": 2.77}, "Pd1": {"Vzz_1e21_V_per_m2": null}, "Pd2": {"Vzz_1e21_V_per_m2": null}, "Pd3": {"Vzz_1e21_V_per_m2": null}, "As1": {"Vzz_1e21_V_per_m2": -10.7, "asymmetry": 0.0, "Vzz_axis": "along c", "isotope": "75As", "quadrupole_coupling_size_MHz": 80.3, "highest_NQR_line_MHz": 40.1}, "As2": {"Vzz_1e21_V_per_m2": 2.38, "asymmetry": 0.06, "Vzz_axis": "along c (towards a neighbouring Pd)", "isotope": "75As", "quadrupole_coupling_size_MHz": 17.9, "highest_NQR_line_MHz": 8.97}, "P": {"Vzz_1e21_V_per_m2": -4.2, "asymmetry": 0.0}}}, "structure": {"cell": {"a": 4.447, "c": 9.764}, "sites": [["La", "2g", 0, 0.5, 0.2548], ["Pd", "1a", 0, 0, 0], ["Pd", "1b", 0.5, 0.5, 0], ["Pd", "2g", 0, 0.5, 0.6101], ["As", "1c", 0.5, 0.5, 0.5], ["As", "2g", 0, 0.5, 0.8663], ["P", "1d", 0, 0, 0.5]], "relaxed_in": "r²SCAN", "starting_structure": "a calculated one from the Alexandria database"}, "ground_state": {"method": "r²SCAN", "program": "dft", "energy_above_hull_meV_per_atom": 14, "magnetic_order": "none"}, "notes_on_the_results": {"notes": ["In 10²¹ V/m², Vzz comes out as +1.22 (asymmetry 0.00) at Pd1, +1.26 (asymmetry 0.00) at Pd2 and −0.93 (asymmetry 0.50) at Pd3. That isn't given as a value, since it's what is left of large parts that cancel, on which our codes have disagreed.", "By Löwdin's projections, As1's p orbital along the axis of Vzz holds 1.30 electrons, and the two across it 1.13 each on average; As2's p orbital along the axis of Vzz holds 1.22 electrons, and the two across it 1.26 each on average. These counts move charge from anions to cations, so they compare only between sites with like neighbours, and to about 0.03 electron. In our tests an imbalance of under 0.2 electron followed the gradient poorly.", "At La and P, a coarser mesh of k-points may change the gradient by up to a quarter, or by 0.04 × 10²¹ V/m² where it is small."]}, "run_times": {"this_property": ["r²SCAN single point with electric field gradients (10 atoms, 1,944 k-points): 35 s on 16 vCPUs (AMD EPYC).", "r²SCAN single point with electric field gradients (10 atoms, 968 k-points): 57 s on 4 vCPUs (AMD EPYC).", "r²SCAN single point (10 atoms, 486 k-points): 53 s on 4 vCPUs (AMD EPYC).", "Together these used 17 vCPU-minutes."]}}